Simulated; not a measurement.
{"formula": "SrLaMgTaO6", "space_group": "F-43m", "property": "orbital make-up of the electronic states", "method": {"name": "r²SCAN, with Löwdin's projections of the states", "program": "our DFT code", "known_error": "In our tests on 61 crystals, our DFT code and VASP agreed within 0.05 eV on a centre and 1 point on a share nine times in ten, but another choice of orbitals often changes a share by 10 to 60% of itself, and typically moves a centre by 0.1 eV, or by 0.3 for an early metal's d and 0.7 for a metal's p."}, "notes": ["Our DFT code projects the states on free atoms' orbitals, made orthogonal by Löwdin's method, and our own script averages over energy, so counts and shares are approximate.", "A shell's centre is the mean energy of the middle 80% of its filled states, over all its element's atoms, and its marks are the means around their 10% and 90% points. Its count includes its share of the bonds, so a formally empty shell has one too.", "What a shell has below the lowest energy that is counted, as in the 2s bands of N, O and F, is left out, so its count can be short.", "Energies are from the valence-band top, and states are counted down to −12 eV. A shell may have gaps between its marks, so its centre is a mean and needn't be a level. Weight in a distant band can pull a mark far out, and the centre too.", "The shares of the highest filled and the lowest empty state are means over any states that are degenerate with them. Those within 0.3 eV can differ, since a flatter band nearby can outweigh that state.", "The rest of the states lies in shells that aren't named, such as most elements' outer s, or in no orbital, as between the atoms. Most metals' empty p shells aren't projected on, so their neighbours' counts and shares take in part of that weight.", "The empty d shell of Sr is projected on for the shares, and not for the counts.", "The d shells of Sr and La are wide enough to take in part of the neighbours' states, so their weight in the filled states can be too high.", "The f shell of La is empty in the free atom, so its count is mixed in from other states, and its weight in the filled states depends much on the projection.", "r²SCAN puts the empty f levels of La too low, so their share of the lowest empty states can be too high.", "These states are calculated without spin–orbit coupling, which would split Ta 5d.", "The remaining notes are on the crystal's structure and ground state.", "In a wide-gap oxide of Ti, V, Nb, Ta, Mo or W, the gap in r²SCAN is typically 0 to 15% below the measured edge of absorption, by our tests."], "values": {"filled_shells": {"La 5d": {"electrons_per_atom": 1.1, "centre_eV": -2.61, "lower_mark_eV": -4.1, "upper_mark_eV": -1.1}, "La 4f": {"electrons_per_atom": 0.2, "centre_eV": -1.62, "lower_mark_eV": -3.5, "upper_mark_eV": -0.5}, "Ta 5d": {"electrons_per_atom": 2.4, "centre_eV": -3.66, "lower_mark_eV": -4.4, "upper_mark_eV": -2.7}, "O 2p": {"electrons_per_atom": 5.1, "centre_eV": -2.03, "lower_mark_eV": -4.0, "upper_mark_eV": -0.5}}, "shares_within_0.3_eV_of_the_valence_band_top_percent": {"O 2p": 96, "Sr 4d": 1, "La 4f": 1, "La 5d": 1, "the rest": 1}, "shares_within_0.3_eV_of_the_conduction_band_bottom_percent": {"La 4f": 94, "Ta 5d": 3, "O 2p": 1, "La 5d": 1, "Sr 4d": 1}, "shares_of_the_highest_filled_state_percent": {"O 2p": 98, "La 4f": 2, "the rest": 1}, "shares_of_the_lowest_empty_state_percent": {"La 4f": 77, "Ta 5d": 15, "La 5d": 3, "O 2p": 3, "Sr 4d": 1, "the rest": 1}}, "structure": {"cell": {"a": 7.956}, "sites": [["Sr", "4a", 0, 0, 0], ["La", "4b", 0.5, 0.5, 0.5], ["Mg", "4c", 0.25, 0.25, 0.25], ["Ta", "4d", 0.75, 0.75, 0.75], ["O", "24g", 0.5029, 0.25, 0.25]], "relaxed_in": "r²SCAN", "starting_structure": "a calculated one from the Alexandria database"}, "ground_state": {"method": "r²SCAN", "program": "our DFT code", "energy_above_hull_meV_per_atom": 56, "magnetic_order": "none"}, "notes_on_the_results": {"notes": ["The remaining notes are on the crystal's structure and ground state.", "The crystal lies 56 meV per atom above another structure of this formula, one from the Materials Project in space group Pc."]}, "run_times": {"this_property": ["Our DFT code, r²SCAN single point with density of states, 2 runs (10 atoms, 6×6×6 k-mesh, 12×12×12 k-mesh for the density of states): 8 to 10 s each on 16 vCPUs (AMD EPYC).", "Of these, the runs added for the analysis of the shells (methods run: r²SCAN) used 2.7 vCPU-minutes.", "Of these, the runs added for the analysis of the band edges (methods run: r²SCAN) used 2.1 vCPU-minutes.", "A calculation may also rest on runs that weren't added for it."]}}